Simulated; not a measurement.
{"formula": "BaYCuTe3", "space_group": "Cmcm", "property": "barrier to an ion's migration", "of": {"ion": "Cu", "charge": 1, "mechanism": "vacancy", "path": "the easiest that leads in all three directions"}, "method": {"name": "r²SCAN+rVV10 in a supercell, on paths from nudged elastic bands in the learned potential PET-MAD", "program": "The DFT code, with UPET 0.3.1 and ASE 3.30 for the paths", "known_error": ""}, "notes": ["The barrier is the least energy, above the lowest form of one isolated vacancy, at which the hops that were found join into one network in three directions. The energy to make the vacancy, its binding to other defects, and zero-point motion are left out.", "The supercell has 60 atoms and repeats every 11.4 Å, with the crystal's lattice held. The vacancy is made by removing Cu⁺, against a uniform background charge, so no polaron goes with it.", "The potential's own figures and the size corrections come from structures that the learned potential PET-MAD relaxed and DFT didn't. The potential was trained on r²SCAN, and has no notion of charge.", "Each energy has its own size correction, for the strain between the defect and its periodic copies, which the potential finds in a cell of 240 atoms.", "The search follows a limited number of forms and hops, and can miss a lower path.", "Fixed settings of the search for hops, unless a run says otherwise: BFGS relaxes the defect's forms to 0.015 eV/Å or for 150 steps, whichever comes first. Each hop is first relaxed halfway along, in up to 5 of the roomiest ways past the atoms in between. Only hops that may bear on a barrier, and a few more, get a band, by one of those ways. Another way gets one only if its middle lies below that band's top, so a lower way can be missed. A band starts with 5 to 9 images between its ends, and has springs of 1 eV/Å² and the improved tangent. FIRE moves it to 0.3 eV/Å or for 25 steps, and then, with its top image climbing and looser limits for the others, to 0.04 eV/Å or for 80 steps. A band that passes a resting place is split there. A top image that hasn't settled is then moved on its own, by BFGS. A hop is given up if its ends relax to other places, if over 0.12 eV/Å is left on its top image, or if an atom jumps over 2.2 Å between images. In a larger cell BFGS relaxes each form and saddle to 0.01 eV/Å or for 110 steps, with a saddle kept from moving along its unstable mode, or along its band if none is found. It counts as lost there if its fastest atom's distance to one of its 4 nearest neighbours changes by over 0.3 Å. Any band still running 120 minutes into the search is stopped, and so is any relaxation at 180 minutes.", "Fixed settings of the denser bands in PET-MAD: up to 12 hops that still have no saddle, and may decide the easiest path or the barrier that was asked for, get such bands from two starts, and keep the lower. Those have 7 to 35 images between their ends, whatever number the run has set, and springs of 5 eV/Å². FIRE moves them whole for up to 250 steps, and only then do their top images climb, by BFGS. They are given up 220 minutes into the search, and in this potential the search's other two limits on time are 180 minutes longer than usual.", "Fixed settings of DFT's correction of a hop: it takes up to 10 quasi-Newton steps, which start from the potential's force constants and move no atom over 0.2 Å. They end once the next is predicted to change the energy by under 0.02 eV, or 0.06 after the last that is allowed, and that change is added. A saddle whose first forces reach 0.15 eV/Å (rms) is also tested by a step off it, if any step is left.", "The values leave out spin–orbit coupling.", "The remaining notes are on the crystal's structure and ground state.", "r²SCAN+rVV10 puts Cu's and Ag's filled d levels too high, so such a compound's gap is typically 0.6 to 1.1 eV too narrow, and can close.", "With spin–orbit coupling a gap in r²SCAN+rVV10 is usually too narrow, so it needn't be nearer the real one than the gap without."], "caution": "Some of these results are doubtful; see the notes after them.", "values": {"barrier_in_all_three_directions_eV": 1.89, "hops_calculated_in_DFT": [{"between": "two Cu sites", "length_Å": 7.72, "direction": "along ⟨110⟩", "saddle_above_the_lowest_form_eV": 1.87}, {"between": "two Cu sites", "length_Å": 7.26, "saddle_above_the_lowest_form_eV": 1.89}], "neighbours_of_the_moving_ion": {"at_the_limiting_saddle": "2 Te at 2.41 Å and 1 Y at 2.71 Å", "nearest_other_atom_there": "Ba at 2.98 Å", "nearest_Te_there_had_they_not_moved": "2.18 to 2.31 Å", "nearest_Te_when_it_is_on_its_lattice_site": "4 at 2.64 to 2.68 Å"}, "size_correction_in_the_barrier_eV": -0.06, "by_the_learned_potential_alone": {"barrier_in_all_three_directions_eV": 1.93, "energies_along_the_limiting_hop_without_size_correction_eV": [0.01, 0.58, 1.53, 1.99, 1.28, 0.65, 1.2, 1.85, 0.92, 0.39, 0.0], "limiting_hop_bows_by_Å": 2.8}}, "structure": {"cell": {"a": 4.41, "b": 14.79, "c": 11.355}, "sites": [["Ba", "4c", 0, 0.2507, 0.25], ["Y", "4a", 0, 0, 0], ["Cu", "4c", 0, 0.5334, 0.25], ["Te", "4c", 0, 0.9306, 0.25], ["Te", "8f", 0, 0.3625, 0.5613]], "relaxed_in": "r²SCAN+rVV10", "starting_structure": "a measured one from the Crystallography Open Database"}, "ground_state": {"method": "r²SCAN+rVV10", "program": "dft", "energy_above_hull_meV_per_atom": 0, "magnetic_order": "none"}, "notes_on_the_results": {"notes": ["For the vacancy, DFT's energy is that of a structure which the potential relaxed and DFT didn't, since DFT's forces on it were already small. As the potential relaxes it, the path of the 1.89 eV hop bows 2.8 Å, so there may be other ways between its ends, which weren't followed.", "In the potential, and before any correction for the cell's size, the limiting hop has a resting place on the way, 1.34 eV below the saddle.", "On the potential's vacancy and saddle, r²SCAN+rVV10 found forces of 0.04 eV/Å (rms). Relaxing the saddle in r²SCAN+rVV10 moved atoms by up to 0.08 Å. That took 1 step for the saddle.", "Of 5 candidate hops, the potential has a finished band for each. With no correction for the cell's size, it has the limiting hop's top at 1.99 eV. The lowest hops that this calculation left to the potential are one of 4.41 Å along a, with its top at 1.44 eV; one of 5.76 Å in the bc plane, at 2.00 eV; one of 8.84 Å, at 2.58 eV.", "The limiting hop has another hump, at 1.85 eV in the potential, which DFT didn't calculate, so the barrier may be higher.", "The easiest path, which crosses the crystal along a, takes 1.39 eV, by a calculation that rests partly on structures which only the potential relaxed.", "In the supercell the potential has 1.44 eV for the saddle that limits its own easiest path, and on the same structures, with no atom moved, a second potential, PET-OMat, has 1.36 eV."]}, "run_times": {"this_property": ["The learned potential PET-MAD, relaxations and nudged elastic bands for a vacancy's hops, then single points of the smaller cell in PET-OMat (59 atoms, at least 5 paths, minima and saddles relaxed again with 239 atoms): 22 min on 16 vCPUs (AMD EPYC).", "The learned potential PET-MAD, finite-difference Hessian to precondition DFT's steps, 3 runs (59 atoms): 41 to 51 s each on 4 vCPUs (AMD EPYC), summing to 2.3 min.", "r²SCAN+rVV10 single point, 5 runs (59 atoms, 4 k-points, charged cell): 16 to 41 s each on 16 vCPUs, summing to 2.5 min.", "Together these used 6.6 vCPU-hours."]}}